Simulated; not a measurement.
{"formula": "Hf3C2", "space_group": "Fddd", "property": "orbital make-up of the electronic states", "method": {"name": "r²SCAN, with Löwdin's projections of the states", "program": "our DFT code", "known_error": "In our tests on 61 crystals, our DFT code and VASP agreed within 0.05 eV on a centre and 1 point on a share nine times in ten, but another choice of orbitals often changes a share by 10 to 60% of itself, and typically moves a centre by 0.1 eV, or by 0.3 for an early metal's d and 0.7 for a metal's p."}, "notes": ["Our DFT code projects the states on free atoms' orbitals, made orthogonal by Löwdin's method, and our own script averages over energy, so counts and shares are approximate.", "A shell's centre is the mean energy of the middle 80% of its filled states, over all its element's atoms, and its marks are the means around their 10% and 90% points. Its count includes its share of the bonds, so a formally empty shell has one too.", "Energies are from the Fermi level, and states are counted down to −17 eV. A shell may have gaps between its marks, so its centre is a mean and needn't be a level. Weight in a distant band can pull a mark far out, and the centre too.", "Densities of states are of both spins, and are converged to about 5%, except beside narrow peaks and in dips. Those at the Fermi level are averaged over about 0.1 eV, so beside a steep edge they take in its tail.", "The rest of the states lies in shells that aren't named, such as most elements' outer s, or in no orbital, as between the atoms. Most metals' empty p shells aren't projected on, so their neighbours' counts and shares take in part of that weight.", "These states are calculated without spin–orbit coupling, which would split Hf 5d."], "values": {"filled_shells": {"Hf 5d": {"electrons_per_atom": 2.9, "centre_eV": null, "lower_mark_eV": null, "upper_mark_eV": -0.6}, "C 2p": {"electrons_per_atom": 3.3, "centre_eV": -3.38, "lower_mark_eV": -5.3, "upper_mark_eV": -2.1}}, "states_at_the_fermi_level_per_eV_per_atom": 0.27, "mean_states_per_eV_per_atom_in_ranges_from_the_fermi_level": {"−1.5 to 0 eV": 0.46, "−0.3 to 0 eV": 0.26, "0 to 0.3 eV": 0.36, "0 to 1.5 eV": 0.35}, "shares_at_the_fermi_level_percent": {"Hf 5d": 85, "C 2p": 9, "the rest": 6}, "states_at_the_fermi_level_per_eV_per_atom_of_its_element": {"Hf 5d": 0.39, "C 2p": 0.063}}, "structure": {"origin_choice": 2, "cell": {"a": 6.529, "b": 9.309, "c": 19.644}, "sites": [["Hf", "16e", 0.3658, 0.125, 0.125], ["Hf", "32h", 0.119, 0.3659, 0.2054], ["C", "16g", 0.125, 0.125, 0.0421], ["C", "16g", 0.125, 0.125, 0.375]], "relaxed_in": "r²SCAN", "starting_structure": "a calculated one from the Alexandria database"}, "ground_state": {"method": "r²SCAN", "program": "our DFT code", "energy_above_hull_meV_per_atom": 0, "magnetic_order": "none"}, "notes_on_the_results": {"notes": ["Part of Hf 5d lies far down, among the s bands, which pull its lower mark down to −8.6 eV, and can pull its centre too, which comes out at −2.93 eV, so neither is given as a value.", "Within 1.5 eV of the Fermi level the density of states, per eV and atom and averaged over about 0.1 eV, is highest (0.77) at −1.25 eV. It stays above half of that from −1.63 to −0.93 eV, which reaches beyond those 1.5 eV. Within 1.5 eV of the Fermi level it is lowest (0.24) at +0.50 eV."]}, "run_times": {"this_property": ["Our DFT code, r²SCAN single point with density of states (20 atoms, 7×7×7 k-mesh, 13×13×13 k-mesh for the density of states): 2.4 min on 16 vCPUs (AMD EPYC)."]}}